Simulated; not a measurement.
{"formula": "PbGeO3", "space_group": "Pm-3m", "property": "refractive index and optical absorption", "method": {"name": "r²SCAN by independent particles, moved to HSE06's gap, without excitons, local fields, phonons or spin–orbit coupling", "program": "dft", "known_error": "In our tests on 54 crystals with direct gaps over 1.2 eV, it missed the refractive index measured below the gap by 3% on average, while Abbe numbers were about a quarter too high, and absorption near the edge was often only half the measured."}, "notes": ["If p, d or f levels of Pb form a band edge, spin–orbit coupling mixes them, which can brighten a weak or forbidden transition, though not one that parity forbids.", "The onsets share the error of HSE06's gap. In our tests on 31 oxides and halides of Zn, Cd, Ga, In, Ge, Sn or Sb, HSE06's gap was nearly always narrower than the measured one, by 0.55 eV on average.", "The remaining notes are on the crystal's structure and ground state.", "A real form can lie above another if it is made at high pressure or temperature. DFT can also misrank two forms, as r²SCAN puts rutile above anatase, and hcp Co above bcc."], "caution": "Some of these results are doubtful; see the notes after them.", "values": {"refractive_index_at_long_wavelengths": 2.34, "electronic_permittivity": 5.48, "refractive_index_at_589_nm": 2.42, "abbe_number": null, "onset_of_direct_absorption_at_1_per_μm_eV": 3.13, "onset_above_band_gap_eV": 2.27, "onset_of_direct_absorption_at_10_per_μm_eV": 4.83, "direct_absorption_at_589_nm_per_μm": 0, "efficiency_of_an_ideal_solar_cell_0.5_μm_thick_by_direct_absorption_percent": 0.5}, "measured": ["Measured on PbGeO3 (phase not stated): refractive index 2.042 (mean index)."], "structure": {"cell": {"a": 3.84}, "sites": [["Pb", "1a", 0, 0, 0], ["Ge", "1b", 0.5, 0.5, 0.5], ["O", "3c", 0, 0.5, 0.5]], "relaxed_in": "r²SCAN", "starting_structure": "a calculated one from the Materials Project"}, "ground_state": {"method": "r²SCAN", "program": "dft", "energy_above_hull_meV_per_atom": 177, "magnetic_order": "none"}, "notes_on_the_results": {"notes": ["Every transition is moved up by 1.09 eV, which makes the least direct gap 3.01 eV, as in HSE06. The band gap in HSE06 is 0.86 eV, and without phonons nothing is absorbed between the two.", "The transition across r²SCAN's least direct gap, at Γ, is forbidden or nearly so: its Kane energy 2|p|²/m is under 0.01 eV. The first transition at that point whose mean Kane energy is 1 eV or more lies 0.11 eV higher.", "Up to 10 eV, the mean ε₂, smoothed by 0.1 eV, has peaks of 11 at 7.0 eV and 11 at 7.9 eV.", "The index rises by 0.0670 from 656 to 486 nm, for an Abbe number of 21.2, which doesn't count, since with phonons the crystal would absorb some of that light across its indirect gap.", "Sunlight (AM1.5G) offers 52.2 mA/cm² above the band gap of 0.86 eV, of which a film 500 nm thick on a mirror, with no reflection at its front, absorbs 1.3 by direct transitions. With only the radiative loss of a perfect absorber with that gap, a film's efficiency would be 0.5%. With so indirect a gap a real film also absorbs with a phonon's help, as silicon does, and could be far more efficient.", "Spin–orbit coupling, which is left out, narrows the least direct gap by 0.06 eV, and may move the onsets by as much.", "The remaining notes are on the crystal's structure and ground state.", "The crystal lies 177 meV per atom above another structure of this formula, a measured one (COD 2209159) in space group R-3.", "In r²SCAN, a gap as narrow as this crystal's is often half the real one, or less."]}, "run_times": {"this_property": ["HSE06 single point (5 atoms, 256 k-points): 4 s on 16 vCPUs (AMD EPYC).", "r²SCAN single point with independent-particle optics (5 atoms, 9×9×9 k-mesh, 37 bands, k·p interpolation between the k-points): 18 s on 4 vCPUs (Intel Xeon).", "r²SCAN single point with independent-particle optics (5 atoms, 9×9×9 k-mesh, 1 k-point for the optics, 8 empty bands): 7 s on 4 vCPUs (Intel Xeon).", "Together these used 2.7 vCPU-minutes."]}}